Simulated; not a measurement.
{"formula": "MgZnTe2", "space_group": "Pmc2_1", "property": "large polarons", "method": {"name": "r²SCAN+rVV10, by Fröhlich's model and Feynman's solution of it, from the band masses, the Born charges and the vibrations at Γ, with the response to a field in r²SCAN", "program": "dft", "known_error": "In our tests on six simple semiconductors and halides, the electrons' coupling lay within 20% of the value that follows from measurements in five (listed by Devreese, arXiv:cond-mat/0004497) and was half of it in CuCl (whose measured phonon we took from memory), and holes, edges of d or f bands and compounds of Pb, Bi or Po weren't tested."}, "notes": ["Spin–orbit coupling is left out. Where an edge is made of the levels of Te, other than s levels, it can change that carrier's mass severalfold, and the other values change with the mass.", "Masses are in electron masses, at the polar phonons' energy from each band edge, and α is the Fröhlich coupling. The model leaves out short-range forces, which can trap a carrier whatever its α.", "The remaining notes are on the crystal's structure and ground state.", "The gap in r²SCAN+rVV10 is typically 20 to 30% too narrow, by our tests.", "With spin–orbit coupling a gap in r²SCAN+rVV10 is usually too narrow, so it needn't be nearer the real one than the gap without."], "values": {"electron_frohlich_coupling": 0.422, "electron_polaron_binding_meV": 13, "electron_polaron_mass_m_e": 0.19, "hole_frohlich_coupling": 0.87, "hole_polaron_binding_meV": 26, "hole_polaron_mass_m_e": 0.94, "mean_longitudinal_polar_phonon_meV": 30}, "structure": {"cell": {"a": 4.402, "b": 7.691, "c": 7.265}, "sites": [["Mg", "2a", 0, 0.1698, 0], ["Zn", "2b", 0.5, 0.3372, 0.4986], ["Te", "2a", 0, 0.1757, 0.3836], ["Te", "2b", 0.5, 0.3449, 0.8629]], "relaxed_in": "r²SCAN+rVV10", "starting_structure": "a calculated one from the Alexandria database"}, "ground_state": {"method": "r²SCAN+rVV10", "program": "dft", "energy_above_hull_meV_per_atom": 21, "magnetic_order": "none"}, "notes_on_the_results": {"notes": ["ε∞ is 6.17 and ε₀ is 8.64, and 1/ε∞ − 1/ε₀, as a mean over directions, is 0.0464. The longitudinal polar modes that screen most lie between 23 and 36 meV.", "Electrons, at Γ: the conductivity mass is 0.18, and α uses ⟨√m⟩² = 0.18. Summed over the polar modes, α is 0.42, and with a mean phonon of 30 meV the length √(ħ/2mω) is 26.9 Å. The polaron is bound by 12.6 meV, and its mass is 0.19.", "Holes, at Γ: the conductivity mass is 0.77, and α uses ⟨√m⟩² = 0.76, over 2 bands. Summed over the polar modes, α is 0.87, and with a mean phonon of 30 meV the length √(ħ/2mω) is 13.0 Å. The polaron is bound by 26.2 meV, and its mass is 0.94. With the band's anisotropy, the coupling adds to the polaron's mass, to first order, as α = 1.14 would in a round band. By direction and band, the masses run from about 0.16 to 1.8 or more, so one mass stands for them only roughly.", "Each band within 0.12 eV of an edge is calculated out to 0.4 Å⁻¹ from it, and interpolated smoothly between the calculated directions. The conductivity mass is from the carriers' mean squared speed in those bands, by Boltzmann's weights. Their kT is set to two fifths of the phonons' energy, so that a parabolic band's current would be carried at that energy.", "For the coupling and the range of masses, a band is taken as a parabola in each direction, which understates α and the polaron's mass where it flattens further out. Where it doesn't reach the phonons' energy, the parabola is fitted where it comes nearest to that, and is rough. In the coupling, a split-off band counts by its Boltzmann factor at 300 K, or is left out if it's over 0.04 eV away and flat in some direction. A polaron's mass is the conductivity mass times the factor that Feynman's whole solution gives for the ellipsoid that best fits its band."]}, "run_times": {"this_property": ["r²SCAN+rVV10 finite-difference Γ-point phonons with their ground state (8 atoms, 60 k-points): 54 s on 16 vCPUs (Intel Xeon).", "r²SCAN DFPT permittivity and Born charges with their ground state (8 atoms, 60 k-points, 360-point k-mesh for the density and further k-points of its own for the field's response): 37 s on 16 vCPUs (AMD EPYC).", "r²SCAN+rVV10 single point with band energies, 3 runs (8 atoms, 54 k-points): from 9 s (bands at 14 k-points) to 16 s (bands at 56 k-points) on 4 vCPUs (AMD EPYC), summing to 35 s.", "Together these used 27 vCPU-minutes."]}}